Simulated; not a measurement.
{"formula": "CsBaPuO4", "space_group": "I4mm", "property": "band gap", "method": {"name": "HSE06, without phonons or spin–orbit coupling", "program": "dft", "known_error": "We have no test on such magnets, and in our tests on four magnetic dioxides of actinides HSE06 missed the measured gap by 0.3 eV on average."}, "notes": ["Whether the gap is direct is judged in the zone of the magnetic cell, which is twice as large as the crystal's primitive cell and folds its bands.", "Spin–orbit coupling, which is left out, splits a partly filled f shell, and may change this gap markedly.", "The remaining notes are on the crystal's structure and ground state.", "A partly filled 5f shell has several states in r²SCAN, and a calculation can end in one that is up to 0.1 eV per atom above the lowest, with another gap and another ranking of the magnetic orders.", "r²SCAN puts the filled 5f levels of plutonium too high and the empty ones too low, so the real gap may be much wider than r²SCAN's, as it was by 1.5 to 2 eV in our tests of three dioxides.", "r²SCAN can choose the wrong magnetic order, or give one to a crystal that really has none."], "caution": "The crystal's structure or ground state is in some doubt; see the notes after the results.", "values": {"band_gap_eV": 2.8, "gap_type": "indirect", "least_direct_gap_eV": 3.11, "band_gap_with_spin_orbit_eV": null}, "structure": {"cell": {"a": 4.468, "c": 13.699}, "sites": [["Cs", "2a", 0, 0, 0], ["Ba", "2a", 0, 0, 0.2878], ["Pu", "2a", 0, 0, 0.6495], ["O", "2a", 0, 0, 0.5049], ["O", "2a", 0, 0, 0.7943], ["O", "4b", 0, 0.5, 0.1652]], "relaxed_in": "r²SCAN", "starting_structure": "a calculated one from the Alexandria database"}, "ground_state": {"method": "r²SCAN", "program": "dft", "energy_above_hull_meV_per_atom": 18, "band_gap_eV": 0.92, "band_gap_with_spin_orbit_eV": 0.86, "magnetic_order": "antiferromagnetic"}, "notes_on_the_results": {"notes": ["HSE06 with spin–orbit coupling isn't set up here for magnets. The change that the coupling makes in r²SCAN would leave a gap of 2.74 eV, but what it does to this partly filled shell there needn't hold in HSE06.", "The remaining notes are on the crystal's structure and ground state.", "The ground state's moments on plutonium are the spins alone, without the orbital moments that spin–orbit coupling brings. The real moments on plutonium, and their order, may be quite different, or they may vanish.", "In its magnetic order, a distortion shifts atoms by up to 0.03 Å, which is averaged out in the structure that is given."]}, "run_times": {"this_property": ["HSE06 single point with band energies, 2 runs (14 atoms, 30 k-points, bands at 6 k-points, spin-polarised): 4.8 to 6.0 min each on 16 vCPUs.", "PBEsol+U single point, 2 runs (14 atoms, 12 k-points, spin-polarised): 8 to 13 s each on 4 vCPUs (Intel Xeon).", "PBEsol+U search for the lowest filling of the orbitals (14 atoms, 12 k-points, spin-polarised, light settings): 42 s on 4 vCPUs (Intel Xeon).", "Together these used 2.9 vCPU-hours."]}}